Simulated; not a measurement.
{"formula": "Tl2NpO2Cl4", "space_group": "C2/m", "property": "electric field gradients and quadrupole couplings", "method": {"name": "r²SCAN+U (U = 1 eV on Np)", "program": "dft", "known_error": "In our tests on 74 crystals, none a known magnet or with a U, 83 quadrupole couplings lay typically 10% from the measured ones, but small ones can be far off, and in four salts with nearly degenerate d orbitals Fe's Mössbauer splittings were mostly 1.6 to 3 times too large."}, "notes": ["The gradients are for atoms at rest. Vzz is the tensor's principal value of largest size. A coupling is the size of eQVzz/h, for the isotope's tabulated quadrupole moment Q (Stone, IAEA, INDC(NDS)-0833, 2021).", "Spin–orbit coupling is left out, which can move the gradients at and beside Tl and Np. In our tests it moved some heavy elements' by next to nothing, and Bi's in Bi₂Se₃ by over half.", "We haven't compared a gradient at Tl with measurement, so the known error doesn't cover it.", "The gradients are those of the magnetic state, whose order, uneven filling of the orbitals or slight distortion can give a site a gradient or an asymmetry that the structure's symmetry forbids. Where it makes a site's atoms differ, the largest is given. An NQR line leaves out the hyperfine field of that order, which would split it.", "The remaining notes are on the crystal's structure and ground state.", "The ground state's moments on neptunium are the spins alone, without the orbital moments that spin–orbit coupling brings. The real moments on neptunium, and their order, may be quite different, or they may vanish.", "With spin–orbit coupling a gap in r²SCAN+U is usually too narrow, so it needn't be nearer the real one than the gap without.", "r²SCAN+U can choose the wrong magnetic order, or give one to a crystal that really has none."], "caution": "The crystal's structure or ground state is in some doubt; see the notes after the results.", "values": {"sites": {"Tl": {"Vzz_1e21_V_per_m2": -2.86, "asymmetry": 0.28}, "Np": {"Vzz_1e21_V_per_m2": null}, "O": {"Vzz_1e21_V_per_m2": 1.97, "asymmetry": 0.13, "isotope": "17O", "quadrupole_coupling_size_MHz": 1.22, "highest_NQR_line_MHz": 0.364}, "Cl": {"Vzz_1e21_V_per_m2": -6.44, "asymmetry": 0.58, "Vzz_axis": "at 87° to its shortest bond (to Np)", "isotope": "35Cl", "quadrupole_coupling_size_MHz": 12.7, "highest_NQR_line_MHz": 6.71}}}, "structure": {"cell": {"a": 11.34, "b": 7.492, "c": 5.495, "beta": 96.96}, "sites": [["Tl", "4i", 0.3384, 0, 0.7049], ["Np", "2a", 0, 0, 0], ["O", "4i", 0.1164, 0, 0.2401], ["Cl", "8j", 0.1113, 0.2582, 0.7819]], "relaxed_in": "r²SCAN+U (U = 1 eV on Np)", "starting_structure": "a calculated one from the Alexandria database"}, "ground_state": {"method": "r²SCAN+U", "program": "dft", "energy_above_hull_meV_per_atom": 40, "magnetic_order": "ferromagnetic", "kind_of_order_is_decided_in_this_method": false}, "notes_on_the_results": {"notes": ["In 10²¹ V/m², Vzz comes out as +84.9 (asymmetry 0.11) at Np. That isn't given as a value, since the f shell may be partly filled, and this calculation can't be relied on for which of its orbitals are filled.", "By Löwdin's projections, Cl's p orbital along the axis of Vzz holds 1.87 electrons, and the two across it 1.75 each on average. These counts move charge from anions to cations, so they compare only between sites with like neighbours, and to about 0.03 electron. In our tests an imbalance of under 0.2 electron followed the gradient poorly.", "The remaining notes are on the crystal's structure and ground state.", "The magnetic order is undecided, since the lowest states are too close to rank with confidence.", "The gap depends on the order: in r²SCAN+U and on the same k-points, another state, with opposed spins and no net moment, has a gap that is 0.11 eV wider.", "The electrons with a U may settle in several states, and this is the lowest that a search found in this cell."]}, "run_times": {"this_property": ["r²SCAN+U single point with electric field gradients (9 atoms, 252 k-points, spin-polarised): 44 s on 16 vCPUs (AMD EPYC).", "r²SCAN+U single point (9 atoms, 252 k-points, spin-polarised): 33 s on 16 vCPUs (Intel Xeon).", "Together these used 21 vCPU-minutes."]}}